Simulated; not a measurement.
{"formula": "Sr2ScAlS5", "space_group": "Cmc2_1", "property": "spontaneous polarisation and its reversal", "method": {"name": "r²SCAN, by the Berry phase along a path from a relaxed non-polar structure, at 0 K", "program": "The DFT code, with our own scripts for that structure, the path, the branch and the barrier", "known_error": "In our tests on 22 ferroelectric phases, the polarisation at 0 K was typically 28% from the one measured at finite temperature and usually too high, by half or more in all five with barriers under 5 meV per atom. At worst it was 6.6 times the measured one in SrBi₂Ta₂O₉ and 3.5 times in Sn₂P₂S₆, or 1.9 and 2.3 times other published values, which we took up only after seeing those misses. No measurement tests the barrier or the field."}, "notes": ["The polarisation is the change from the reference, a non-polar structure halfway to the reversed crystal, on the one branch that the Berry phase follows over 6 points of a path from there to the crystal, which are interpolated and not relaxed. It is the charge that this route carries, and one that moves other atoms, or turns whole molecules, can give another size or the opposite sign.", "The reference was relaxed with its symmetry held, and is given with its own axes, origin and order of sites.", "The reference is the top of the path. Another route could be easier.", "The ideal field comes from the path's steepest slope of the energy against the polarisation, with the whole crystal turning over at once. Real crystals switch at far lower fields, by moving the walls between domains, if they don't break down first.", "Of three far references that were found, DFT was given only the one that a learned potential, PET-OMat, chose after relaxing each itself. No value here is the potential's.", "References were sought only in the crystal's primitive cell. An antipolar order that needs a larger cell wasn't tried, and could lie far lower, even below the crystal.", "The remaining notes are on the crystal's structure and ground state.", "The gap in r²SCAN is typically 20 to 30% too narrow, by our tests."], "caution": "Some of these results are doubtful; see the notes after them.", "structure": {"cell": {"a": 3.864, "b": 17.317, "c": 12.316}, "sites": [["Sr", "4a", 0, 0.1164, 0], ["Sr", "4a", 0, 0.1298, 0.3616], ["Sc", "4a", 0, 0.2101, 0.6544], ["Al", "4a", 0, 0.4393, 0.2479], ["S", "4a", 0, 0.0495, 0.647], ["S", "4a", 0, 0.2919, 0.0176], ["S", "4a", 0, 0.3132, 0.3019], ["S", "4a", 0, 0.3516, 0.6769], ["S", "4a", 0, 0.5007, 0.4039]], "relaxed_in": "r²SCAN", "starting_structure": "a calculated one from the Alexandria database"}, "values": {"spontaneous_polarisation_μC_per_cm2": 33.4, "switching_barrier_upper_bound_meV_per_atom": 173, "polar_well_depth_upper_bound_meV_per_atom": 173, "ideal_switching_field_upper_bound_MV_per_cm": 91.6, "its_components_along_the_axes_μC_per_cm2": {"c": 33.4}, "quanta_between_branches_μC_per_cm2": {"c": 47.9}, "shifts_along_the_polarisation_Å": {"Sr1": 0.35, "Sr2": 0.17, "Sc": -0.06, "Al": 1.09, "S1": -0.15, "S2": -0.04, "S3": 0.04, "S4": 0.21, "S5": -0.07}, "reference_band_gap_eV": 0.96, "reference_energy_above_the_crystal_meV_per_atom": 173, "reference_structure": {"space_group": "Cmcm", "cell": {"a": 3.966, "b": 18.318, "c": 11.648}, "sites": [["Sr", "8f", 0, 0.3969, 0.0621], ["Sc", "4c", 0, 0.7249, 0.25], ["Al", "4c", 0, 0.0938, 0.25], ["S", "4a", 0, 0, 0], ["S", "4c", 0, 0.5381, 0.25], ["S", "4c", 0, 0.8529, 0.25], ["S", "8f", 0, 0.188, 0.111]]}}, "ground_state": {"method": "r²SCAN", "program": "dft", "energy_above_hull_meV_per_atom": 12, "magnetic_order": "none"}, "notes_on_the_results": {"notes": ["The shifts of the crystal's sites run from the reference to the crystal, and are measured from the mean of the S atoms. The largest shift in any direction is 1.23 Å, of Al.", "The path has a gap at every point that was calculated.", "The search went on to far references, which take a large shear, or a shift of over 1.2 Å for some atom or 0.56 Å as a root mean square. Their paths' values are printed only for comparison, since a real crystal may well not switch by so long a route.", "A far one, in space group C2/c, lies 314 meV per atom above the crystal. Its unrelaxed path's barrier is 467 meV per atom, and it carries 62.4 μC/cm²."]}, "run_times": {"this_property": ["r²SCAN relaxation (18 atoms, 24 k-points, 10 steps): 34 s on 4 vCPUs (AMD EPYC).", "r²SCAN relaxation, 3 runs (18 atoms): from 10 s (81 k-points, 2 steps) to 16 s (24 k-points, 10 steps) on 16 vCPUs (AMD EPYC), summing to 36 s.", "r²SCAN single point (18 atoms, 120 k-points): 26 s on 4 vCPUs (AMD EPYC).", "r²SCAN single point (18 atoms, 120 k-points): 8 s on 16 vCPUs (AMD EPYC).", "r²SCAN single point with band energies, 4 runs (18 atoms, 81 k-points): from 11 s (bands at 22 k-points) to 16 s (bands at 120 k-points) on 16 vCPUs (AMD EPYC), summing to 58 s.", "r²SCAN single point with Berry-phase polarisation, 16 runs (18 atoms, 147 k-points): 9 to 21 s each on 16 vCPUs (AMD EPYC), summing to 4.0 min.", "The learned potential PET-OMat, screening of polarisation-switching paths (18 atoms, 3 paths): 16 s on 4 vCPUs (Intel Xeon).", "Together these used 97 vCPU-minutes."]}}